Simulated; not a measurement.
{"formula": "Y2Cu2Ga", "space_group": "Immm", "property": "orbital make-up of the electronic states", "method": {"name": "r²SCAN, with Löwdin's projections of the states", "program": "our DFT code", "known_error": "In our tests on 61 crystals, our DFT code and VASP agreed within 0.05 eV on a centre and 1 point on a share nine times in ten, but another choice of orbitals often changes a share by 10 to 60% of itself, and typically moves a centre by 0.1 eV, or by 0.3 for an early metal's d and 0.7 for a metal's p."}, "notes": ["Our DFT code projects the states on free atoms' orbitals, made orthogonal by Löwdin's method, and our own script averages over energy, so counts and shares are approximate.", "A shell's centre is the mean energy of the middle 80% of its filled states, over all its element's atoms, and its marks are the means around their 10% and 90% points. Its count includes its share of the bonds, so a formally empty shell has one too.", "Energies are from the Fermi level, and states are counted down to −12 eV, or −17 for Y 4d, Ga 4s and Ga 4p. A shell may have gaps between its marks, so its centre is a mean and needn't be a level. Weight in a distant band can pull a mark far out, and the centre too.", "Densities of states are of both spins, and are converged to about 5%, except beside narrow peaks and in dips. Those at the Fermi level are averaged over about 0.1 eV, so beside a steep edge they take in its tail.", "The rest of the states lies in shells that aren't named, such as most elements' outer s, or in no orbital, as between the atoms. Most metals' empty p shells aren't projected on, so their neighbours' counts and shares take in part of that weight.", "The d shell of Y is wide enough to take in part of the neighbours' states, so its weight in the filled states and at the Fermi level can be too high."], "caution": "The crystal's structure or ground state is in some doubt; see the notes after the results.", "structure": {"cell": {"a": 4.186, "b": 5.429, "c": 8.605}, "sites": [["Y", "4i", 0, 0, 0.3001], ["Cu", "4g", 0, 0.2675, 0], ["Ga", "2b", 0, 0.5, 0.5]], "relaxed_in": "r²SCAN", "starting_structure": "a calculated one from the Alexandria database"}, "values": {"filled_shells": {"Y 4d": {"electrons_per_atom": 2.1, "centre_eV": -2.06, "lower_mark_eV": -5.2, "upper_mark_eV": -0.2}, "Cu 3d": {"electrons_per_atom": 9.7, "centre_eV": -3.46, "lower_mark_eV": -4.0, "upper_mark_eV": -2.7}, "Ga 4s": {"electrons_per_atom": 1.2, "centre_eV": -6.7, "lower_mark_eV": -8.0, "upper_mark_eV": -2.6}, "Ga 4p": {"electrons_per_atom": 2.8, "centre_eV": -2.34, "lower_mark_eV": -5.0, "upper_mark_eV": -0.5}}, "states_at_the_fermi_level_per_eV_per_atom": 0.61, "mean_states_per_eV_per_atom_in_ranges_from_the_fermi_level": {"−1.5 to 0 eV": 0.58, "−0.3 to 0 eV": 0.59, "0 to 0.3 eV": 0.74, "0 to 1.5 eV": 0.77}, "shares_at_the_fermi_level_percent": {"Y 4d": 62, "Ga 4p": 13, "Cu 3d": 6, "Ga 4s": 1, "the rest": 18}, "states_at_the_fermi_level_per_eV_per_atom_of_its_element": {"Y 4d": 0.93, "Cu 3d": 0.089, "Ga 4s": 0.034, "Ga 4p": 0.41}}, "ground_state": {"method": "r²SCAN", "program": "our DFT code", "energy_above_hull_meV_per_atom": 38, "magnetic_order": "ferromagnetic", "kind_of_order_is_decided_in_this_method": false}, "notes_on_the_results": {"notes": ["Within 1.5 eV of the Fermi level the density of states, per eV and atom and averaged over about 0.1 eV, is highest (0.96) at +1.00 eV. It stays above half of that from −1.43 to +1.43 eV. Within 1.5 eV of the Fermi level it is lowest (0.45) at the upper end of that range.", "The remaining notes are on the crystal's structure and ground state.", "The magnetic order is undecided, since a rougher run with opposed spins, which are slight within the atomic spheres, ended near or below parallel spins and wasn't followed up. DFT often gives a metal weak moments that the real one lacks, so this one's may not be real."]}, "run_times": {"this_property": ["Our DFT code, r²SCAN single point with density of states (5 atoms, 10×10×10 k-mesh, 18×18×18 k-mesh for the density of states, spin-polarised): 33 s on 16 vCPUs (AMD EPYC)."]}}